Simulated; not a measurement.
{"formula": "RbTl2AlF6", "space_group": "R-3m", "property": "electric field gradients and quadrupole couplings", "method": {"name": "r²SCAN", "program": "dft", "known_error": "In our tests on 74 crystals, 83 quadrupole couplings of various elements lay typically 10% from the measured ones, and within 25% four times in five, though small ones can be far off."}, "notes": ["The gradients are for atoms at rest. Vzz is the tensor's principal value of largest size. A coupling is the size of eQVzz/h, for the isotope's tabulated quadrupole moment Q (Stone, IAEA, INDC(NDS)-0833, 2021).", "Spin–orbit coupling is left out, which can move the gradients at and beside Tl. In our tests it moved some heavy elements' by next to nothing, and Bi's in Bi₂Se₃ by over half.", "We haven't compared a gradient at Tl with measurement, so the known error doesn't cover it.", "The remaining notes are on the crystal's structure and ground state.", "Without spin–orbit coupling, the gap in r²SCAN of a halide of Tl or Pb is typically about 10% too narrow.", "With spin–orbit coupling a gap in r²SCAN is usually too narrow, so it needn't be nearer the real one than the gap without."], "structure": {"cell": {"a": 5.891, "c": 18.258}, "sites": [["Rb", "3a", 0, 0, 0], ["Tl", "6c", 0, 0, 0.2205], ["Al", "3b", 0, 0, 0.5], ["F", "18h", 0.1474, 0.8526, 0.5561]], "relaxed_in": "r²SCAN", "starting_structure": "a calculated one from the Alexandria database"}, "values": {"sites": {"Rb": {"Vzz_1e21_V_per_m2": -7.01, "asymmetry": 0.0, "isotope": "87Rb", "quadrupole_coupling_size_MHz": 22.6, "highest_NQR_line_MHz": 11.3}, "Tl": {"Vzz_1e21_V_per_m2": 1.36, "asymmetry": 0.0}, "Al": {"Vzz_1e21_V_per_m2": 0.28, "asymmetry": 0.0, "Vzz_axis": "along c", "isotope": "27Al", "quadrupole_coupling_size_MHz": 0.989, "highest_NQR_line_MHz": 0.297}, "F": {"Vzz_1e21_V_per_m2": 5.03, "asymmetry": 0.02}}}, "ground_state": {"method": "r²SCAN", "program": "dft", "energy_above_hull_meV_per_atom": 2, "magnetic_order": "none"}, "notes_on_the_results": {"notes": ["By Löwdin's projections, Al's p orbital along the axis of Vzz holds 0.36 electrons, and the two across it 0.40 each on average. These counts move charge from anions to cations, so they compare only between sites with like neighbours, and to about 0.03 electron. In our tests an imbalance of under 0.2 electron followed the gradient poorly."]}, "run_times": {"this_property": ["r²SCAN single point with electric field gradients (10 atoms, 200 k-points): 11 s on 4 vCPUs (Intel Xeon).", "r²SCAN single point (10 atoms, 200 k-points): 13 s on 4 vCPUs (Intel Xeon).", "Together these used 96 vCPU-seconds."]}}